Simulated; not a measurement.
{"formula": "Sc5Co4Ni", "space_group": "P4/mmm", "property": "surface energy and work function", "of": {"face": "(0 0 1)", "terminations": ["Sc, with Co at 1.50 Å beneath it as cut", "Ni, with Sc at 1.59 Å beneath it as cut"]}, "method": {"name": "r²SCAN on a slab", "program": "dft", "known_error": "In our r²SCAN tests on four faces of Fe and Ni, work functions were 0.25 to 1.0 eV too low, and Fe's mean surface energy matched measurement; other magnets' are untested."}, "notes": ["The slab was started in the crystal's magnetic order, and no other was tried at the face.", "The surface stress is rough: in our test on one face of a metal, it went from 0.8 to 1.9 N/m with the mesh and the thickness.", "The moments are sizes, for each element's outermost atoms, however deep those lie. Each is within a sphere whose radius is about 0.4 of its atom's shortest bond, so a change in that bond at the face changes the value by that alone.", "The cut breaks 40.4 Sc–Ni (2.74 Å), 10.1 Co–Ni (3.10 Å) and 10.1 Sc–Sc (3.18 Å) bonds per nm², for the two new faces together.", "The slab's two sides differ, so its energy and stress are their means, and any pair of numbers is in the order of the terminations.", "The slab is bare and stoichiometric. A learned potential (PET-OMat) chose its cut and starting positions, from which r²SCAN relaxed it, with its middle held. A reconstruction may have been missed, and no other thickness was tried.", "The remaining notes are on the crystal's structure and ground state.", "r²SCAN puts the magnetic metals Cr, Fe and Co too low in energy beside many of their compounds, so one that has been made can seem unstable, most of all where that element is among its competing phases.", "r²SCAN can give a metal moments that are too large, or that the real one lacks, and can choose the wrong order."], "values": {"mean_surface_energy_J_per_m2": 1.93, "work_function_eV": [3.47, 4.18], "mean_tensile_surface_stress_averaged_over_directions_N_per_m": 0.7, "outer_atoms_move_out_from_slab_middle_A": [{"Sc": -0.04}, {"Ni": -0.21}], "moment_within_spheres_of_topmost_atoms_μB": [{"Co": 1.21, "Sc": 0.23}, {"Co": 1.22, "Sc": 0.2}], "their_moment_within_spheres_in_the_crystal_μB": [{"Co": 1.19, "Sc": 0.22}, {"Co": 1.19, "Sc": 0.22}]}, "structure": {"cell": {"a": 3.146, "c": 15.666}, "sites": [["Sc", "1a", 0, 0, 0], ["Sc", "2g", 0, 0, 0.1996], ["Sc", "2g", 0, 0, 0.3984], ["Co", "2h", 0.5, 0.5, 0.1005], ["Co", "2h", 0.5, 0.5, 0.3024], ["Ni", "1d", 0.5, 0.5, 0.5]], "relaxed_in": "r²SCAN", "starting_structure": "a calculated one from the Open Quantum Materials Database", "slab": {"atoms": 10, "thickness_A": 15.7, "surface_cell": {"a": 3.15, "b": 3.15, "gamma": 90.0}}}, "ground_state": {"method": "r²SCAN", "program": "dft", "energy_above_hull_meV_per_atom": 4, "magnetic_order": "ferromagnetic"}, "run_times": {"this_property": ["The learned potential PET-OMat, first guess at the structure, which DFT may not use (10 atoms): 10 s on 4 vCPUs (AMD EPYC).", "The learned potential PET-OMat, screening and relaxations of candidate slabs, 4 runs (at most 96 atoms): from 25 s (1 face) to 1.9 min (15 faces) on 16 vCPUs (Intel Xeon), summing to 3.3 min.", "r²SCAN relaxation in a fixed cell, 4 runs (spin-polarised, cell with vacuum): from 33 s (10 atoms, 144 k-points, 5 steps) to 8.4 min (40 atoms, 36 k-points, 6 steps) on 16 vCPUs (Intel Xeon), summing to 20 min.", "r²SCAN single point, 7 runs (spin-polarised): from 38 s (10 atoms, 324 k-points, cell with vacuum) to 9.7 min (40 atoms, 72 k-points, cell with vacuum) on 16 vCPUs, summing to 26 min.", "Together these used 13 vCPU-hours.", "These runs were for 4 cuts of its faces together."]}}